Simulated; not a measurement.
{"formula": "Fe(OH)Br", "space_group": "C2/m", "property": "refractive index and optical absorption", "method": {"name": "r²SCAN+U+rVV10 by independent particles, moved to HSE06's gap, without excitons, local fields, phonons or spin–orbit coupling", "program": "dft", "known_error": "We have no test on magnets, and in our tests on 54 other crystals with direct gaps over 1.2 eV, it missed the refractive index measured below the gap by 3% on average."}, "notes": ["In a magnet one shift for all transitions is crude, and those within an ion's own shell, which colour many such crystals, are missing. Its magnetic order, with its orbitals, has less symmetry than the given structure, and so adds to any difference between polarisations. Domains, or warmth, would average that part out. Local fields would lower the index and the absorption most for light polarised perpendicular to its layers. In our tests on four layered semiconductors, that index less the one within the layers was 0.2 to 0.6 too high, so a large birefringence may be half the real one, and a small one many times too small or of the wrong sign.", "The onsets share the error of HSE06's gap. In our tests on 44 magnetic insulators of 3d metals, HSE06 missed the measured gap, mostly an edge of absorption, by 0.7 eV on average, and was usually too wide.", "The remaining notes are on the crystal's structure and ground state.", "In our tests on oxides, the gap in r²SCAN with a U missed measured ones by 0.5 eV on average, and was about as often too wide as too narrow.", "r²SCAN+U+rVV10 can choose the wrong magnetic order, or give one to a crystal that really has none."], "caution": "The crystal's structure or ground state is in some doubt; see the notes after the results.", "values": {"refractive_index_at_long_wavelengths": 1.92, "electronic_permittivity": 3.7, "refractive_index_at_589_nm": 1.97, "refractive_index_at_589_nm_by_polarisation": {"at 16° from c": 1.95, "at 36° from a": 1.97, "along b": 1.98}, "birefringence_at_long_wavelengths": 0.03, "birefringence_at_589_nm": 0.036, "abbe_number": 29, "onset_of_direct_absorption_at_1_per_μm_eV": 3.99, "onset_above_band_gap_eV": 0.12, "onset_of_direct_absorption_at_10_per_μm_eV": 4.82, "direct_absorption_at_589_nm_per_μm": 0, "efficiency_of_an_ideal_solar_cell_0.5_μm_thick_by_direct_absorption_percent": 0.0}, "structure": {"cell": {"a": 11.76, "b": 3.548, "c": 5.993, "beta": 109.72}, "sites": [["Fe", "4i", 0.238, 0, 0.2733], ["O", "4i", 0.3325, 0, 0.6489], ["H", "4i", 0.4199, 0, 0.6996], ["Br", "4i", 0.1069, 0, 0.8192]], "relaxed_in": "r²SCAN+U+rVV10 (U = 2.5 eV on Fe)", "starting_structure": "a calculated one, made by putting other elements into a structure from the Materials Project or the Crystallography Open Database and relaxing it with the learned potential PET-OMat"}, "ground_state": {"method": "r²SCAN+U+rVV10", "program": "dft", "energy_above_hull_meV_per_atom": 0, "magnetic_order": "antiferromagnetic"}, "notes_on_the_results": {"notes": ["Every transition is moved up by 0.53 eV, which makes the least direct gap 3.92 eV, as in HSE06. The band gap in HSE06 is 3.88 eV, and without phonons nothing is absorbed between the two.", "The transition across r²SCAN+U+rVV10's least direct gap is weak: its Kane energy 2|p|²/m is 0.03 eV, as a mean over polarisations. The first transition at that point whose mean Kane energy is 1 eV or more lies 1.61 eV higher.", "Some polarisation reaches 1 per μm at 3.94 eV, and at 4.15 eV all of them do, a spread of 0.21 eV. The first polarisation lies at 49° from c and the last nearly perpendicular to the bc plane, 47° apart.", "Up to 11 eV, the mean ε₂, smoothed by 0.1 eV, has a peak of 4.7 at 9.1 eV.", "The remaining notes are on the crystal's structure and ground state.", "The lowest calculated mixture of competing phases rests on the fitted energy of Fe, with which that metal's compounds are usually off by 0.1 eV for each of its atoms, and seldom by over 0.3. Alloys and other metal-rich compounds of Fe are left out in r²SCAN+U+rVV10, and one of them might lower the mixture."]}, "run_times": {"this_property": ["HSE06 single point with band energies (16 atoms, 24 k-points, bands at 7 k-points, spin-polarised): 31 s on 16 vCPUs (AMD EPYC).", "r²SCAN+U+rVV10 single point with independent-particle optics (16 atoms, 240 k-points, 120-point k-mesh for the optics, 130 bands, k·p interpolation between the k-points, spin-polarised): 72 s on 16 vCPUs (Intel Xeon).", "r²SCAN+U+rVV10 single point with independent-particle optics (16 atoms, 240 k-points, 1 k-point for the optics, 46 empty bands, spin-polarised): 99 s on 16 vCPUs (Intel Xeon).", "Together these used 54 vCPU-minutes."]}}